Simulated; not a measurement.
{"formula": "CaLa2FeO6", "space_group": "P-1", "property": "electric field gradients and quadrupole couplings", "method": {"name": "r²SCAN+U (U = 2.5 eV on Fe)", "program": "dft", "known_error": "In our tests on 74 crystals, none a known magnet or with a U, 83 quadrupole couplings lay typically 10% from the measured ones, but small ones can be far off, and in four salts with nearly degenerate d orbitals Fe's Mössbauer splittings were mostly 1.6 to 3 times too large."}, "notes": ["The gradients are for atoms at rest. Vzz is the tensor's principal value of largest size. A coupling is the size of eQVzz/h, for the isotope's tabulated quadrupole moment Q (Stone, IAEA, INDC(NDS)-0833, 2021). A site's number counts its element's sites in the structure's order.", "The gradients are those of the magnetic state, whose order, uneven filling of the orbitals or slight distortion can give a site a gradient or an asymmetry that the structure's symmetry forbids. Where it makes a site's atoms differ, the largest is given. An NQR line leaves out the hyperfine field of that order, which would split it.", "The remaining notes are on the crystal's structure and ground state.", "The crystal's structure is within 0.1 Å of space group R-3.", "In our tests on oxides, the gap in r²SCAN with a U missed measured ones by 0.5 eV on average, and was about as often too wide as too narrow.", "r²SCAN+U can choose the wrong magnetic order, or give one to a crystal that really has none.", "With a U, an order of the d orbitals can distort a crystal far more than it really does."], "caution": "The crystal's structure or ground state is in some doubt; see the notes after the results.", "structure": {"cell": {"a": 5.545, "b": 5.576, "c": 5.586, "alpha": 62.3, "beta": 62.54, "gamma": 62.58}, "sites": [["Ca", "1a", 0, 0, 0], ["La", "2i", 0.2572, 0.2595, 0.2567], ["Fe", "1h", 0.5, 0.5, 0.5], ["O", "2i", 0.1862, 0.7135, 0.3575], ["O", "2i", 0.2831, 0.6428, 0.8155], ["O", "2i", 0.3598, 0.186, 0.7147]], "relaxed_in": "r²SCAN+U (U = 2.5 eV on Fe)", "starting_structure": "a calculated one from the Materials Project"}, "values": {"sites": {"Ca": {"Vzz_1e21_V_per_m2": 2.59, "asymmetry": 0.06, "isotope": "43Ca", "quadrupole_coupling_size_MHz": 2.56, "highest_NQR_line_MHz": 0.548}, "La": {"Vzz_1e21_V_per_m2": 12.2, "asymmetry": 0.03, "Vzz_axis": "at 86° to its shortest bond (to O)", "isotope": "139La", "quadrupole_coupling_size_MHz": 60.6, "highest_NQR_line_MHz": 13.0}, "Fe": {"Vzz_1e21_V_per_m2": 16.4, "asymmetry": 0.64}, "O1": {"Vzz_1e21_V_per_m2": 6.35, "asymmetry": 0.46, "isotope": "17O", "quadrupole_coupling_size_MHz": 3.93, "highest_NQR_line_MHz": 1.14}, "O2": {"Vzz_1e21_V_per_m2": 6.15, "asymmetry": 0.32, "isotope": "17O", "quadrupole_coupling_size_MHz": 3.8, "highest_NQR_line_MHz": 1.12}, "O3": {"Vzz_1e21_V_per_m2": 6.36, "asymmetry": 0.35, "isotope": "17O", "quadrupole_coupling_size_MHz": 3.94, "highest_NQR_line_MHz": 1.15}}}, "ground_state": {"method": "r²SCAN+U", "program": "dft", "energy_above_hull_meV_per_atom": 93, "magnetic_order": "antiferromagnetic"}, "notes_on_the_results": {"notes": ["The remaining notes are on the crystal's structure and ground state.", "The crystal's relaxation began in space group R-3 with 10 atoms in the primitive cell, and didn't keep that symmetry.", "Another structure of this formula, one from the Materials Project in space group P-1, lies 21 meV per atom below the crystal.", "The electrons with a U may settle in several states, and this is the lowest that a search found in this cell."]}, "run_times": {"this_property": ["r²SCAN+U single point with electric field gradients (20 atoms, 162 k-points, spin-polarised): 50 s on 16 vCPUs (AMD EPYC)."]}}